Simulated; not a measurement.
{"formula": "PaCu5", "space_group": "F-43m", "property": "relaxed structure and formation energy", "method": {"name": "r²SCAN", "program": "dft", "known_error": "On compounds of Pa to Cm in our tests, with or without rVV10, it missed over 50 measured formation enthalpies by 0.07 to 0.08 eV per atom and 147 volumes by 2.2% on average. Its competing phases and elements may have used any of our builds. Put on one zero, their energies agreed within 0.13 meV per atom in nine of ten, but about one magnetic run in fifty ended in another state."}, "notes": ["A learned potential took the relaxation's first steps, and DFT finished it. No distortion of lower symmetry was looked for, except any that an order of spins or orbitals brings, so the crystal may be unstable against one.", "The values with spin–orbit coupling rest on a further run, with no atom moved. All the others leave it out. With Pa to Cm we haven't tested the coupling's effect on the formation energy against measurement, and it can differ much between functionals and between programs.", "The hull is built from a list of measured and predicted phases of these elements, in the same method. Most of those were relaxed by a learned potential and then loosely by DFT, which in a few left the potential's cell as it was.", "In our tests the cohesive energies of 22 transition metals missed by 0.4 eV per atom on average, and a compound carries its elements' errors in proportion.", "In our tests the cohesive energies of Th to Cm missed by up to 1 eV per atom.", "A label such as Cu1 counts that element's sites, in the structure's order.", "Few compounds of Pa have been made, so a missing competing phase is likelier than usual.", "Protactinium has no stable isotope, so this crystal is radioactive.", "In an intermetallic compound, boride, carbide or silicide of a transition metal, the gap in r²SCAN can be too wide as well as too narrow."], "caution": "Some of these results are doubtful; see the notes after them.", "values": {"formation_energy_eV_per_atom": -0.064, "energy_above_hull_meV_per_atom": 0, "cohesive_energy_eV_per_atom": 4.37, "band_gap_eV": 0.32, "gap_is_direct": false, "least_direct_gap_eV": 0.53, "density_g_per_cm3": 10.7, "volume_Å3_per_atom": 14.19, "magnetic_order": "none", "formation_energy_with_spin_orbit_eV_per_atom": -0.087, "band_gap_with_spin_orbit_eV": 0.22, "least_direct_gap_with_spin_orbit_eV": 0.35, "dimensions_of_bonding": 3, "is_polar": false, "nearest_neighbours_Å": {"Cu–Cu": 2.44, "Pa–Cu": 2.9}, "neighbours": {"Pa": "16 Cu (12 at 2.90 and 4 at 3.02 Å)", "Cu1": "12 Cu at 2.89 Å and 4 Pa at 3.02 Å", "Cu2": "9 Cu (3 at 2.44, 3 at 2.50 and 3 at 2.89 Å) and 3 Pa at 2.90 Å [icosahedron]"}, "lowest_mixture_of_other_formulas": [{"formula": "PaCu6", "space_group": "Pnma", "share_of_atoms": 0.875, "formation_energy_eV_per_atom": -0.049, "structure_is_by_analogy": true}, {"formula": "PaCu2", "space_group": "P6/mmm", "share_of_atoms": 0.125, "formation_energy_eV_per_atom": -0.056, "structure_is_by_analogy": true}], "energy_above_that_mixture_meV_per_atom": -14}, "structure": {"cell": {"a": 6.983}, "sites": [["Pa", "4a", 0, 0, 0], ["Cu", "4c", 0.25, 0.25, 0.25], ["Cu", "16e", 0.6233, 0.6233, 0.6233]], "relaxed_in": "r²SCAN", "before_relaxation": {"source": "a calculated one from the Alexandria database", "space_group": "F-43m", "cell": {"a": 7.053}, "sites": [["Pa", "4a", 0, 0, 0], ["Cu", "4c", 0.25, 0.25, 0.25], ["Cu", "16e", 0.6234, 0.6234, 0.6234]]}}, "notes_on_the_results": {"notes": ["With a gap as narrow as this crystal's, r²SCAN can put the wrong valley lowest, as it does in Ge.", "The formation energy is relative to tetragonal Pa and fcc Cu.", "Learned potentials relaxed some other structures of this formula and put them higher, and DFT didn't calculate them. The nearest is in space group P6/mmm, and is estimated to lie about 60 meV per atom higher.", "The relaxed crystal is itself among the listed phases, one built by analogy.", "No lower state came from starting with parallel or opposed spins.", "The band gap is indirect, from W to Γ. The least direct gap lies at W.", "Spin–orbit coupling changes the gap by at most a third, and on average narrows the direct gaps by under a third of the least one, so the bands are taken not to be inverted by it."]}, "run_times": {"relaxation_and_ground_state": ["The learned potential PET-MAD, first guess at the structure, which DFT may not use (6 atoms): 11 s on 4 vCPUs (AMD EPYC).", "r²SCAN single point, 10 runs: from 3 s (6 atoms, 128 k-points, light settings) to 39 s (24 atoms, 32 k-points, spin-polarised, light settings) on 4 vCPUs (Intel Xeon), summing to 1.9 min.", "r²SCAN relaxation (6 atoms, 6×6×6 k-mesh, 5 steps): 7 s on 4 vCPUs (Intel Xeon).", "r²SCAN single point (6 atoms, 5×5×5 k-mesh, spin-polarised, light settings): 9 s on 4 vCPUs (Intel Xeon).", "r²SCAN single point with band energies, 2 runs (6 atoms, 7×7×7 k-mesh): 9 s (bands at 16 k-points) and 12 s (bands at 69 k-points) on 4 vCPUs (Intel Xeon).", "r²SCAN+SOC single point with band energies (6 atoms, 5×5×5 k-mesh, bands at 10 k-points): 12 s on 4 vCPUs (Intel Xeon).", "r²SCAN+SOC single point with band energies (6 atoms, 5×5×5 k-mesh, with a search for the band edges over many further k-points): 13 s on 16 vCPUs (Intel Xeon).", "Together these used 15 vCPU-minutes."]}}